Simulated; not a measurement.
{"stack_from_the_bottom_up": "Cu(111) | 4 atomic planes of Rh(111) | Cu(111)", "subject": "The electrical resistance and the adhesion of a thin crystalline layer between two conductors, as at the floor of a via in a chip's wiring.", "series": ["Conductors on both sides of 4 atomic planes of Rh(111) (what changes is the conductor, and with it the match of the lattices)", "Liners between two crystals of Cu(111) (what changes is the liner, which is one sheet, a film of about 1 nm, or a few such films)"], "method": {"structure": "Plane-wave PAW r²SCAN in our DFT code, at 0 K, with a smooth cutoff centred on 450 eV and no spin–orbit coupling. The slab has 56 atoms and 23 Å², with vacuum beyond it and a dipole correction. Its crystals share one plane lattice, at which each bulk was relaxed along the normal. Each lead's outer planes keep that bulk's spacing, and the upper ones move as one block. The rest was relaxed with 36 k-points in the plane and 0.2 eV of Gaussian smearing, without spin.", "search": "The learned potentials PET-MAD-XS and PET-MAD proposed forms, in 360 relaxations and short anneals. Those varied each crystal's translation and twin, and the number of each lead's atoms at its face (by whole formula units), which come from or go to its bulk. 2 of 2 independent searches ended within 0.01 J/m² of PET-MAD's lowest. r²SCAN relaxed 6 forms, and the lowest that kept both leads' crystals whole is given. The faces, their terminations and orientation, and the repeat were chosen, and not searched. The interfaces were kept sharp, so mixing and reaction weren't tried.", "resistance": "Landauer transmission at zero bias between two semi-infinite perfect crystals, from plane-wave PAW DFT in our DFT code, in r²SCAN, PBEsol and LAK (the meta-GGA of Lebeda, Aschebrock and Kümmel), all on one structure. The junction's potential comes from a slab of 96 atoms, with about 15 Å or more of each crystal, k-points that span 38 Å or more, a Gaussian smearing of 0.1 eV and no search for lower electronic states. Each crystal's potential comes from a bulk run of its own. The plane waves fade out smoothly around 450 eV in r²SCAN, 360 eV in PBEsol and 570 eV in LAK. The conductance per area, G, is averaged over the electrons' energies at 300 K, with the atoms at rest, and is summed over 2,434 inequivalent k-points in r²SCAN, which the program refined. With G₁ and G₂ the perfect crystals' ballistic conductances, the specific resistance is 1/G − (1/G₁ + 1/G₂)/2, a formula that takes the arriving electrons' directions to be randomised. 1 fΩ m² is 10⁻¹⁵ Ω m².", "adhesion": "The work of adhesion parts two materials. A bare lead is left with a perfect, pure face, for which any atoms come from or go to its bulk, and a film stays on its other side. The stack has the same layers from both ends, so only its upper side was parted. Each half keeps the stack's plane lattice, and was shaken and relaxed by r²SCAN, with no search for reconstructions. The energies are single points with 74 k-points and 0.15 eV of smearing, extrapolated to none, each with a search for lower electronic states, which tries other magnetic orders in r²SCAN only. PBEsol and RPBE use r²SCAN's structures, scaled evenly to their own mean volume of the two leads."}, "checks_and_errors": {"resistance": "This method missed its lab check. On sharp joins of 27 pairs of elemental metals, the main method differed from the resistances measured in cold, mostly sputtered multilayers by a factor of 1.8 on average, with 16 too high, and several off by over threefold. A magnet counted by a quarter of the sum of its two spins' resistances. Without the 4 pairs that mix most in those samples the mean factor was 1.6. Where two pairs' measurements differ by over 75%, it ordered them rightly 83% of the time. Through a layer of h-BN it was many orders of magnitude under the one measurement, whose transferred sheet may not have been in clean contact. We found no usable measurement for a conducting liner, a residue or a compound's join. As a second code, SIESTA with TBtrans repeated 88 of our smaller junctions in PBEsol, on the same structures and by the same formula. Of those, 53 had a liner or residue, and 81 were drawn at random. It gave no result on 2 more. It hadn't finished 2 more. Our DFT code's whole resistance differed from SIESTA's by a median 1.9%, and by at most 17%.", "adhesion": "Works of adhesion missed our lab check, on 12 similar pairs, nearly all with Cu. Clean cells at 0 K differed from the measurements, most of which were made hot, by 99% of their size on average (10 too high).", "our_tests_of_these_stacks": "In 12 stacks, longer leads with refined k-points moved the resistance by under 4%, but by 9% through graphene. In eight, denser k-points moved the work by under 1%. Relaxing 4 Å more of each lead moved the work by up to 3%, and the resistance by up to 4% in six joins and by 5, 9 and 21% through three crystalline films. In 11 such stacks drawn at random, a search of twice the effort from another seed found a form over 0.01 J/m² lower once, by 0.08 J/m². The match matters more: Mo(001) | TiN(001) | Mo(001) had about three times the resistance and twice the adhesion with Mo[100] along TiN[110], atom for atom, as with their cube axes aligned, at 8:9 cells.", "limits": "The film has no vacancies or grain boundaries, and its atoms are at rest, so it lacks a real film's own resistivity, and its resistance needn't rise with its thickness. A real liner is often amorphous, off its formula or oxidised. A small repeat has no widely spaced misfit dislocations, and fixes the crystals' orientation and strain."}, "layers_in_r²SCAN": {"lower Cu": {"crystal": "fcc", "surface_cells": 4, "principal_strains_in_the_plane_percent": [2.1, 2.1], "strain_along_the_normal_percent": -1.5}, "Rh": {"crystal": "fcc", "surface_cells": 4, "principal_strains_in_the_plane_percent": [-3.9, -3.9], "height_from_its_lowest_atom_to_its_highest_A": 6.73, "mean_and_largest_distance_of_an_atom_from_its_crystal's_site_A": [0.0, 0.01], "least_angle_between_its_closest_rows_and_those_of_the_crystal_below_deg": 0}, "upper Cu": {"crystal": "fcc", "surface_cells": 4, "principal_strains_in_the_plane_percent": [2.1, 2.1], "strain_along_the_normal_percent": -1.5, "least_angle_between_its_closest_rows_and_those_of_the_crystal_below_deg": 0, "orientation": "the lower lead's"}, "atoms_added_to_the_lower_and_the_upper_lead's_perfect_face": [0, 0]}, "resistance": {"by_method": {"r²SCAN": {"specific_resistance_fOhm_m2": 0.265, "conductance_per_fOhm_m2": 0.8568, "perfect_crystal's_ballistic_conductance_per_fOhm_m2": 1.11, "percent_of_channels_reflected": 22.7, "program's_estimate_of_the_k_sum's_error_in_the_conductance_percent": 0.2}, "PBEsol": {"specific_resistance_fOhm_m2": 0.264, "conductance_per_fOhm_m2": 0.857, "perfect_crystal's_ballistic_conductance_per_fOhm_m2": 1.11, "percent_of_channels_reflected": 22.6, "program's_estimate_of_the_k_sum's_error_in_the_conductance_percent": 0.2}, "LAK": {"specific_resistance_fOhm_m2": 0.257, "conductance_per_fOhm_m2": 0.8627, "perfect_crystal's_ballistic_conductance_per_fOhm_m2": 1.11, "percent_of_channels_reflected": 22.2, "program's_estimate_of_the_k_sum's_error_in_the_conductance_percent": 0.2}}, "range_across_methods_as_percent_of_their_mean": 2.9, "what_it_adds_to_a_via_of_10_by_10_nm_in_r²SCAN_ohm": 2.65}, "adhesion": {"Rh | upper Cu": {"work_of_adhesion_J_m2": {"r²SCAN": 3.64, "PBEsol": 3.87, "RPBE": 2.79}, "work_functions_of_the_parted_faces_in_r²SCAN_eV": {"lower half": 5.22, "upper half": 4.75}}}, "bonds_and_charges_in_r²SCAN": {"lower Cu | Rh": {"spacing_of_the_two_first_layers_A": 2.17, "their_ranges_of_heights_A": [0.0, 0.0], "pairs_of_the_two_materials": {"Cu-Rh": {"shortest_A": 2.63, "within_3.29_A": {"per_nm2": 52.0, "mean_A": 2.63}}}, "atoms_at_the_interface": {"lower Cu": {"Cu": {"atoms": 4, "mean_bader_charge_e": 0.08}}, "Rh": {"Rh": {"atoms": 4, "mean_bader_charge_e": -0.09}}}}, "Rh | upper Cu": {"spacing_of_the_two_first_layers_A": 2.17, "their_ranges_of_heights_A": [0.0, 0.0], "pairs_of_the_two_materials": {"Rh-Cu": {"shortest_A": 2.63, "within_3.29_A": {"per_nm2": 52.0, "mean_A": 2.63}}}, "atoms_at_the_interface": {"Rh": {"Rh": {"atoms": 4, "mean_bader_charge_e": -0.09}}, "upper Cu": {"Cu": {"atoms": 4, "mean_bader_charge_e": 0.08}}}}, "the leads' deeper relaxed planes": {"lower Cu": {"Cu": {"atoms": 8, "mean_bader_charge_e": 0.0}}, "upper Cu": {"Cu": {"atoms": 8, "mean_bader_charge_e": 0.0}}}, "net_bader_charge_e_per_nm2": {"lower Cu": 1.4, "Rh": -2.9, "upper Cu": 1.4}}, "notes": ["r²SCAN found moments of up to 0.2 μB in the lower half, counting the slab's far faces. The other methods' single points lost them, so those moments may be an artefact of r²SCAN."], "structure": {"about": "The relaxed slab. Its first 8 atoms and its next 8 are perfect crystal, which the lower and the upper lead continue.", "cell_A": [[5.1628, 0.0, 0.0], [-2.5814, 4.4711, 0.0], [0.0, 0.0, 41.0]], "atoms_A": [["Cu", 0.0, 2.981, 8.533], ["Cu", 1.291, 0.745, 8.533], ["Cu", 2.581, 2.981, 8.533], ["Cu", 3.872, 0.745, 8.533], ["Cu", -1.291, 3.726, 6.5], ["Cu", 0.0, 1.49, 6.5], ["Cu", 1.291, 3.726, 6.5], ["Cu", 2.581, 1.49, 6.5], ["Cu", -0.001, 1.486, 31.775], ["Cu", -1.292, 3.721, 31.775], ["Cu", 2.58, 1.486, 31.775], ["Cu", 1.29, 3.721, 31.775], ["Cu", 1.29, 0.74, 33.809], ["Cu", -0.001, 2.976, 33.809], ["Cu", 3.871, 0.74, 33.809], ["Cu", 2.58, 2.976, 33.809], ["Cu", 3.885, 0.748, 14.625], ["Cu", 2.594, 2.984, 14.625], ["Cu", 1.303, 0.748, 14.625], ["Cu", 0.013, 2.984, 14.625], ["Cu", 2.594, 1.495, 12.597], ["Cu", 1.304, 3.731, 12.597], ["Cu", 0.013, 1.495, 12.597], ["Cu", -1.278, 3.731, 12.597], ["Cu", 1.3, 2.239, 10.562], ["Cu", 2.59, 0.004, 10.562], ["Cu", -1.282, 2.239, 10.562], ["Cu", 0.009, 0.004, 10.562], ["Rh", -1.28, 2.237, 16.792], ["Rh", 1.302, 2.237, 16.792], ["Rh", 2.592, 0.002, 16.792], ["Rh", 0.011, 0.002, 16.792], ["Rh", 2.588, 1.489, 19.032], ["Rh", 0.007, 1.489, 19.032], ["Rh", -1.284, 3.725, 19.032], ["Rh", 1.297, 3.725, 19.032], ["Rh", 1.3, 0.746, 21.276], ["Rh", 3.881, 0.746, 21.276], ["Rh", 2.591, 2.981, 21.276], ["Rh", 0.009, 2.981, 21.276], ["Rh", 0.006, -0.002, 23.517], ["Rh", 2.587, -0.002, 23.517], ["Rh", 1.296, 2.234, 23.517], ["Rh", -1.285, 2.234, 23.517], ["Cu", 1.293, 3.722, 25.684], ["Cu", 2.583, 1.486, 25.684], ["Cu", -1.289, 3.722, 25.684], ["Cu", 0.002, 1.486, 25.684], ["Cu", 2.578, 2.974, 27.712], ["Cu", 3.869, 0.739, 27.712], ["Cu", -0.003, 2.974, 27.712], ["Cu", 1.287, 0.739, 27.712], ["Cu", 3.868, 2.228, 29.747], ["Cu", 2.577, 4.464, 29.747], ["Cu", 1.286, 2.229, 29.747], ["Cu", -0.005, 4.464, 29.747]]}, "run_times": ["r²SCAN relaxation of a bulk crystal, in our DFT code, 2 runs (1 atoms): 4 to 5 s each on 8 vCPUs (AMD EPYC).", "r²SCAN relaxation of the bulk crystals on their common plane lattice, in our DFT code (1 atoms): 22 s on 16 vCPUs (AMD EPYC).", "search for the stack's forms with the learned potentials PET-MAD-XS and PET-MAD, 2 runs (56 atoms): 222 to 226 s each on 16 vCPUs (AMD EPYC).", "r²SCAN relaxation of the stack, in our DFT code, 6 runs (56 atoms): 104 to 537 s each on 16 vCPUs (AMD EPYC, Intel Xeon).", "r²SCAN single point, in our DFT code, 3 runs (20 to 56 atoms): 158 to 3,086 s each on 16 vCPUs (AMD EPYC, Intel Xeon).", "r²SCAN relaxation of one of the parted halves, in our DFT code, 2 runs (20 to 36 atoms): 55 to 85 s each on 16 vCPUs (AMD EPYC, Intel Xeon).", "PBEsol relaxation of a bulk crystal, in our DFT code (1 atoms): 5 s on 8 vCPUs (AMD EPYC).", "PBEsol single point, in our DFT code, 3 runs (20 to 56 atoms): 107 to 386 s each on 16 vCPUs (AMD EPYC, Intel Xeon).", "RPBE relaxation of a bulk crystal, in our DFT code (1 atoms): 5 s on 8 vCPUs (AMD EPYC).", "RPBE single point, in our DFT code, 3 runs (20 to 56 atoms): 181 to 402 s each on 16 vCPUs (AMD EPYC, Intel Xeon).", "r²SCAN transmission in our DFT code, 2 runs (96 atoms): 544 to 2,732 s each on 32 vCPUs (AMD EPYC, AMD EPYC 9755).", "PBEsol transmission in our DFT code, 2 runs (96 atoms): 285 to 4,581 s each on 32 vCPUs (AMD EPYC, Intel Xeon).", "LAK transmission in our DFT code, 2 runs (96 atoms): 1,997 to 3,360 s each on 32 vCPUs (Intel Xeon)."]}